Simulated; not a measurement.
{"formula": "NiPt8Ga2", "space_group": "C2/m", "property": "Bader charges", "method": {"name": "r²SCAN, with Bader's analysis of the density", "program": "our DFT code", "known_error": "In our tests on over 100 crystals, our DFT code's and VASP's mean charges of an element differed by 0.01 e in the median, and by about 0.3 e at most, in perchlorates, where our DFT code's match a calculation with all the electrons."}, "notes": ["Sites are numbered by element in the order of the structure's list, and are given only where an element's atoms differ by 0.05 e or more.", "A Bader charge is not an oxidation state: in a salt it's usually smaller, and in an alloy it also counts how the atoms share the space.", "Our own script averages the atoms' charges, and gives any maximum of the density on a bond between two like atoms of a non-metal or metalloid to those atoms.", "Electrons between the atoms, as in an electride, count as an atom's unless the density has a maximum there.", "The values leave out spin–orbit coupling.", "The remaining notes are on the crystal's structure and ground state.", "r²SCAN can give a metal moments that are too large, or that the real one lacks, and can choose the wrong order."], "structure": {"cell": {"a": 14.005, "b": 3.959, "c": 6.153, "beta": 107.53}, "sites": [["Ni", "2a", 0, 0, 0], ["Pt", "4i", 0.095, 0, 0.4588], ["Pt", "4i", 0.1742, 0, 0.93], ["Pt", "4i", 0.3497, 0, 0.7805], ["Pt", "4i", 0.4573, 0, 0.2634], ["Ga", "4i", 0.2822, 0, 0.342]], "relaxed_in": "r²SCAN", "starting_structure": "a calculated one from the Alexandria database"}, "values": {"mean_charges_e": {"Ni": 0.51, "Pt": -0.31, "Ga": 0.98}, "charges_of_unlike_sites_e": {"Pt1": -0.3, "Pt2": -0.33, "Pt3": -0.38, "Pt4": -0.23}, "mean_basin_volumes_Å3": {"Ni": 10.4, "Pt": 16.5, "Ga": 9.9}}, "ground_state": {"method": "r²SCAN", "program": "our DFT code", "energy_above_hull_meV_per_atom": 87, "magnetic_order": "ferromagnetic"}, "run_times": {"this_property": ["Our DFT code, r²SCAN single point with Bader charges (11 atoms, 640 k-points, spin-polarised): 2.4 min on 16 vCPUs (Intel Xeon)."]}}